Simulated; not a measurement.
{"series": "F between two crystals of Al-terminated CuAl2(110)", "what_changes": "its amount", "about": "These values are gathered from the members' own records, and the series may have further members that aren't given here. A pair of members is compared in the methods that have both. The methods disagree on it if two put it in opposite orders, each by more than any stated margin, and it's otherwise too close to tell if one is within that margin. Signs are counted likewise. A percentage is null where the mean size is within the margin. Agreement between methods doesn't show that they're right.", "quantities": [{"quantity": "the specific resistance at 300 K, in fΩ m²", "methods_and_checks": ["Landauer transmission at zero bias between perfect leads, by plane-wave DFT, with every method on one structure. The value is 1/G − (1/G₁ + 1/G₂)/2, where G₁ and G₂ are the ballistic conductances of the two leads alone. A join with foreign atoms is in the lowest form that was found with the conductors' faces free to rearrange, and not as a process would leave it. Leads of one conductor are aligned or twinned, so their clean join has no ordinary grain boundary and little or no resistance, whereas two conductors' has its own. Its values can differ twofold between nearly tied forms, or between repeats. This method missed its lab check. On sharp joins of 27 pairs of elemental metals, the main method differed from the resistances measured in cold, mostly sputtered multilayers by a factor of 1.8 on average, with 16 too high, and several off by over threefold. A magnet counted by a quarter of the sum of its two spins' resistances. Without the 4 pairs that mix most in those samples the mean factor was 1.6. Where two pairs' measurements differ by over 75%, it ordered them rightly 83% of the time. Through a layer of h-BN it was many orders of magnitude under the one measurement, whose transferred sheet may not have been in clean contact. We found no usable measurement for a conducting liner, a residue or a compound's join."], "members": [{"member": "about 3 F atoms per nm²", "note": "It has 3.3 per nm². From the bottom up, the repeat's layers of atoms around the F are 3 Al / 6 Cu + 3 Al (over 0.8 Å) / 6 Al + 2 F / 6 Cu + 3 Al (over 0.8 Å) / 3 Al, with 1.0, 2.0, 2.0 and 1.0 Å between their mean heights. The plane there that the fewest bonds between the leads' atoms cross has 94% as many as in the lower crystal, counting a bond as fading from 2.63 to 2.94 Å. Other forms, in r²SCAN: 0.585 (0.03 J/m² higher) and 0.542 (0.11 J/m² higher).", "r²SCAN": 0.334, "PBEsol": 0.32, "LAK": 0.342}, {"member": "about 7.5 F atoms per nm²", "note": "It has 8.2 per nm². From the bottom up, the repeat's layers of atoms around the F are 3 Al / 6 Cu + 3 Al / 6 Al + 5 F / 6 Cu + 3 Al / 3 Al, with 1.0, 2.2, 2.2 and 1.0 Å between their mean heights. The plane there that the fewest bonds between the leads' atoms cross has 84% as many as in the lower crystal, counting a bond as fading from 2.63 to 2.94 Å. Other forms, in r²SCAN: 1.1 (0.02 J/m² higher) and 1.75 (0.11 J/m² higher).", "r²SCAN": 1.23, "PBEsol": 1.13, "LAK": 1.29}, {"member": "about 12 F atoms per nm²", "note": "It has 11.5 per nm². From the bottom up, the repeat's layers of atoms around the F are 3 Al / 5 Cu + 1 Al / 3 Al / 2 Al / 3 F / 2 F / 3 Al + 2 F + 1 Cu / 2 Al / 6 Cu + 1 Al / 3 Al, with 0.8, 0.8, 1.2, 0.6, 0.6, 0.8, 1.3, 0.8 and 0.8 Å between their mean heights. The plane there that the fewest bonds between the leads' atoms cross has 7% as many as in the lower crystal, counting a bond as fading from 2.63 to 2.94 Å. In r²SCAN, PBEsol and LAK: a crystal's potential in the slab strays from its bulk's by over 0.15 eV somewhere, so the slab may be too short. Other forms, in r²SCAN: 10.9 (0.03 J/m² higher) and 9.04 (0.03 J/m² higher).", "r²SCAN": 10.1, "PBEsol": 8.83, "LAK": 10.9}], "agreement": {"margin": 0.02, "all methods": {"on_each_member's_sign": {"agree": 3, "disagree": 0}, "on_each_pair's_order": {"agree": 3, "disagree": 0}}, "PBEsol against r²SCAN": {"on_each_member's_sign": {"agree": 3, "disagree": 0}, "on_each_pair's_order": {"agree": 3, "disagree": 0}, "mean_difference": -0.461, "mean_absolute_difference_as_percent_of_the_mean_size": 11.9, "mean_absolute_difference_in_changes_between_members_as_percent_of_their_mean_size": 12.9}, "LAK against r²SCAN": {"on_each_member's_sign": {"agree": 3, "disagree": 0}, "on_each_pair's_order": {"agree": 3, "disagree": 0}, "mean_difference": 0.289, "mean_absolute_difference_as_percent_of_the_mean_size": 7.4, "mean_absolute_difference_in_changes_between_members_as_percent_of_their_mean_size": 8.1}}}, {"quantity": "the least work of separation that was found, with the foreign atoms free to take either face, in J/m²", "methods_and_checks": ["Plane-wave DFT, at 0 K, with the other methods as single points. A join with foreign atoms is in the lowest form that was found with the conductors' faces free to rearrange, and not as a process would leave it. Leads of one conductor are aligned or twinned, so their clean join has no ordinary grain boundary and little or no resistance, whereas two conductors' has its own. Its values can differ twofold between nearly tied forms, or between repeats. The work of separation is the least that was found for a cut at the join, with the foreign atoms free to take any place on either face, so a fast crack may need more. The leads' atoms only relax after each such move, though that can rebuild a face. None comes from or goes to the bulk on parting, so the faces keep any vacancies of the join. Works of adhesion missed our lab check, on 12 similar pairs, nearly all with Cu. Clean cells at 0 K differed from the measurements, most of which were made hot, by 99% of their size on average (10 too high)."], "members": [{"member": "about 3 F atoms per nm²", "note": "It has 3.3 per nm². From the bottom up, the repeat's layers of atoms around the F are 3 Al / 6 Cu + 3 Al (over 0.8 Å) / 6 Al + 2 F / 6 Cu + 3 Al (over 0.8 Å) / 3 Al, with 1.0, 2.0, 2.0 and 1.0 Å between their mean heights. The plane there that the fewest bonds between the leads' atoms cross has 94% as many as in the lower crystal, counting a bond as fading from 2.63 to 2.94 Å.", "r²SCAN": 1.59, "PBEsol": 1.76, "RPBE": 1.18}, {"member": "about 7.5 F atoms per nm²", "note": "It has 8.2 per nm². From the bottom up, the repeat's layers of atoms around the F are 3 Al / 6 Cu + 3 Al / 6 Al + 5 F / 6 Cu + 3 Al / 3 Al, with 1.0, 2.2, 2.2 and 1.0 Å between their mean heights. The plane there that the fewest bonds between the leads' atoms cross has 84% as many as in the lower crystal, counting a bond as fading from 2.63 to 2.94 Å.", "r²SCAN": 0.7, "PBEsol": 0.76, "RPBE": 0.23}, {"member": "about 12 F atoms per nm²", "note": "It has 11.5 per nm². From the bottom up, the repeat's layers of atoms around the F are 3 Al / 5 Cu + 1 Al / 3 Al / 2 Al / 3 F / 2 F / 3 Al + 2 F + 1 Cu / 2 Al / 6 Cu + 1 Al / 3 Al, with 0.8, 0.8, 1.2, 0.6, 0.6, 0.8, 1.3, 0.8 and 0.8 Å between their mean heights. The plane there that the fewest bonds between the leads' atoms cross has 7% as many as in the lower crystal, counting a bond as fading from 2.63 to 2.94 Å. On parting, 2 Al + 1 Cu of the leads moved by over 1 Å (up to 2.7), and the work includes whatever that rebuilding gains.", "r²SCAN": 0.72, "PBEsol": 0.67, "RPBE": 0.3}], "agreement": {"margin": 0.05, "all methods": {"on_each_member's_sign": {"agree": 3, "disagree": 0}, "on_each_pair's_order": {"agree": 2, "disagree": 1}}, "PBEsol against r²SCAN": {"on_each_member's_sign": {"agree": 3, "disagree": 0}, "on_each_pair's_order": {"agree": 2, "disagree": 0, "too_close_to_tell": 1}, "mean_difference": 0.06, "mean_absolute_difference_as_percent_of_the_mean_size": 9.3, "mean_absolute_difference_in_changes_between_members_as_percent_of_their_mean_size": 24.7}, "RPBE against r²SCAN": {"on_each_member's_sign": {"agree": 3, "disagree": 0}, "on_each_pair's_order": {"agree": 2, "disagree": 0, "too_close_to_tell": 1}, "mean_difference": -0.433, "mean_absolute_difference_as_percent_of_the_mean_size": 43.2, "mean_absolute_difference_in_changes_between_members_as_percent_of_their_mean_size": 6.7}}}]}